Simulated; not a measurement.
{"formula": "Sc12ZnIn3", "space_group": "P4/mmm", "property": "Bader charges", "method": {"name": "r²SCAN, with Bader's analysis of the density", "program": "our DFT code", "known_error": "In our tests on over 100 crystals, our DFT code's and VASP's mean charges of an element differed by 0.01 e in the median, and by about 0.3 e at most, in perchlorates, where our DFT code's match a calculation with all the electrons."}, "notes": ["A Bader charge is not an oxidation state: in a salt it's usually smaller, and in an alloy it also counts how the atoms share the space.", "Our own script averages the atoms' charges, and gives any maximum of the density on a bond between two like atoms of a non-metal or metalloid to those atoms.", "Electrons between the atoms, as in an electride, count as an atom's unless the density has a maximum there.", "The remaining notes are on the crystal's structure and ground state.", "r²SCAN can give a metal moments that are too large, or that the real one lacks, and can choose the wrong order."], "caution": "Some of these results are doubtful; see the notes after them.", "structure": {"cell": {"a": 4.5, "c": 17.917}, "sites": [["Sc", "1a", 0, 0, 0], ["Sc", "1b", 0, 0, 0.5], ["Sc", "2g", 0, 0, 0.2463], ["Sc", "4i", 0, 0.5, 0.1192], ["Sc", "4i", 0, 0.5, 0.3732], ["Zn", "1c", 0.5, 0.5, 0], ["In", "1d", 0.5, 0.5, 0.5], ["In", "2h", 0.5, 0.5, 0.2461]], "relaxed_in": "r²SCAN", "starting_structure": "a calculated one from the Alexandria database"}, "values": {"mean_charges_e": {"Sc": null, "Zn": -2.34, "In": -2.43}, "mean_basin_volumes_Å3": {"Sc": 16.4, "Zn": 34.5, "In": 40.2}, "electrons_outside_the_atoms_per_formula_unit": null}, "ground_state": {"method": "r²SCAN", "program": "our DFT code", "energy_above_hull_meV_per_atom": 44, "magnetic_order": "ferromagnetic"}, "notes_on_the_results": {"notes": ["The density has maxima away from the nuclei, whose 1.44 electrons per formula unit belong to no atom.", "Some are so faint that a small change of the density could remove them. Sc has +0.92 e with them and about +0.80 without, so its charge is not settled.", "The basins leave out 3% of the cell, where the density is under 0.001 electrons per bohr³ or belongs to no atom."]}, "run_times": {"this_property": ["Our DFT code, r²SCAN single point with Bader charges (16 atoms, 576 k-points, spin-polarised): 95 s on 16 vCPUs (AMD EPYC)."]}}